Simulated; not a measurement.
{"formula": "GdOCl", "space_group": "P4/nmm", "property": "magnetic ordering temperature, exchange couplings and magnons", "method": {"name": "r²SCAN fit to collinear orders' energies, with a classical Monte Carlo", "program": "The DFT code and UppASD 6.0.2", "known_error": "Our tests had too few crystals with such spins to give its error."}, "notes": ["The couplings are from the energies of collinear orders, with the relaxed crystal held. 16 runs were made, in cells of up to 24 atoms. The k-meshes have 24 to 96 points.", "The magnons are from linear spin-wave theory without anisotropy.", "The Curie–Weiss temperature is much rougher than an ordering temperature, and can have the wrong sign where couplings compete.", "A coupling's neighbours are the number of such pairs that an atom of its first site has, on average.", "With the same couplings, quantum spins S would have mean-field and Curie–Weiss temperatures (S + 1)/S times as large as these classical ones.", "The model leaves out the spins' dipolar energy, which matters where they order at a few kelvin.", "The remaining notes are on the crystal's structure and ground state.", "The gap in r²SCAN is typically 20 to 30% too narrow, by our tests.", "r²SCAN can choose the wrong magnetic order, or give one to a crystal that really has none."], "values": {"neel_temperature_K": 7.0, "mean_field_temperature_K": 13, "curie_weiss_temperature_K": -21, "model_keeps_the_order": true, "magnon_bandwidth_meV": 0.99, "fastest_magnon_speed_km_per_s": 0.27, "mean_spins_with_what_they_induce_μB": {"Gd": 7.0}, "chief_couplings": [{"pair": "Gd–Gd", "distance_Å": 3.61, "neighbours": 4, "spins": "opposed", "J_meV": -1.11}, {"pair": "Gd–Gd", "distance_Å": 3.94, "neighbours": 4, "spins": "parallel", "J_meV": -0.29}, {"pair": "Gd–Gd", "distance_Å": 5.25, "neighbours": 4, "spins": "parallel", "J_meV": 0.06}, {"pair": "Gd–Gd", "distance_Å": 6.76, "neighbours": 2, "spins": "opposed", "J_meV": 0.02}]}, "structure": {"origin_choice": 2, "cell": {"a": 3.935, "c": 6.759}, "sites": [["Gd", "2c", 0.25, 0.25, 0.1703], ["O", "2a", 0.75, 0.25, 0], ["Cl", "2c", 0.25, 0.25, 0.6303]], "relaxed_in": "r²SCAN", "starting_structure": "a calculated one from the Materials Project"}, "ground_state": {"method": "r²SCAN", "program": "dft", "energy_above_hull_meV_per_atom": 0, "magnetic_order": "antiferromagnetic"}, "notes_on_the_results": {"notes": ["They are fitted to E = −Σ J e·e over pairs of unit vectors, so a positive J favours parallel spins. There are 6 couplings, out to 6.8 Å, which take in those of longer bonds. Of the couplings, 2 are too small to tell from none, and taken as none. The fit misses the energies by 0.02 meV per spin, where those energies span 4.7 meV per spin.", "All of one atom's couplings add up to: Gd +3.46 meV. In such a sum each counts as positive where it favours this order. In the model, parallel spins lie 4.4 meV per spin above this order, with the structure held.", "In the model this order is stable against every small turn, so no spiral, canting or other order lies lower."]}, "run_times": {"this_property": ["r²SCAN single point, 16 runs (spin-polarised): from 7 s (6 atoms, 96 k-points) to 21 s (24 atoms, 24 k-points) on 4 vCPUs (AMD EPYC), summing to 3.0 min.", "UppASD, classical Heisenberg Monte Carlo temperature scan with the model's ground state and spin waves (4 spins and 28 couplings per cell, supercells of some thousands of spins): 24 s on 16 vCPUs (AMD EPYC).", "Together these used 19 vCPU-minutes."]}}